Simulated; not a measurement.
{"formula": "Gd(CO3)F", "space_group": "P-62m", "property": "band gap", "method": {"name": "HSE06, without phonons or spin–orbit coupling", "program": "dft", "known_error": "In our tests on 19 crystals other than halides to which it gave over 6 eV, HSE06 missed the measured gap, mostly an edge of absorption, by 0.65 eV on average, and was usually too narrow."}, "notes": ["The least direct gap is taken within one spin.", "HSE06's band edges were sought on its k-mesh, at points where the ground state's bands lie at or near their edges, and where its own levels pointed to a narrower gap. So a place that symmetry doesn't fix is usually taken from those bands, and is only rough.", "HSE06 with spin–orbit coupling isn't set up here for magnets.", "Coordinates of k are in the reciprocal axes of the conventional cell.", "The remaining notes are on the crystal's structure and ground state.", "r²SCAN can choose the wrong magnetic order, or give one to a crystal that really has none."], "caution": "The crystal's structure or ground state is in some doubt; see the notes after the results.", "values": {"band_gap_eV": 6.49, "gap_type": "indirect", "valence_top_at": "M", "conduction_bottom_at": "L", "least_direct_gap_eV": 6.88, "least_direct_gap_at": "near k = (0.33, 0, 0)", "band_gap_with_spin_orbit_eV": null}, "structure": {"cell": {"a": 6.969, "c": 4.794}, "sites": [["Gd", "3f", 0.3243, 0, 0], ["C", "3g", 0.6033, 0, 0.5], ["O", "3g", 0.4182, 0, 0.5], ["O", "6i", 0.6902, 0, 0.2658], ["F", "1a", 0, 0, 0], ["F", "2c", "1/3", "2/3", 0]], "relaxed_in": "r²SCAN", "starting_structure": "a guess, made by putting other elements into another crystal's structure, and relaxing or resizing it with learned potentials"}, "ground_state": {"method": "r²SCAN", "program": "dft", "energy_above_hull_meV_per_atom": 5, "band_gap_eV": 3.87, "magnetic_order": "ferromagnetic", "kind_of_order_is_decided_in_this_method": false}, "notes_on_the_results": {"notes": ["Both edges belong to the majority spin.", "The remaining notes are on the crystal's structure and ground state.", "The magnetic order is undecided, since the lowest states are too close to rank with confidence.", "The gap depends on the order: in r²SCAN and on the same k-points, another state, with opposed spins and no net moment, has a gap that is 0.05 eV wider."]}, "run_times": {"this_property": ["HSE06 single point with band energies (18 atoms, 36 k-points, bands at 3 k-points, spin-polarised): 65 s on 16 vCPUs (Intel Xeon)."]}}